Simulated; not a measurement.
{"formula": "Cu2In2O5", "space_group": "Pna2_1", "property": "surface energy and band edges", "of": {"face": "(1 1 0)", "termination": "O, with Cu at 0.10 Å, InO (out of In2O) at 0.42 Å and InO3 at 0.98 Å beneath it as cut"}, "method": {"name": "r²SCAN on a slab", "program": "dft", "known_error": "Magnets with a gap are untested, and on ten faces of other crystals ionisation energies were on average 0.8 eV too low in r²SCAN and 0.4 eV off in HSE06, and up to 1.7 and 1.1 too low."}, "notes": ["The slab was started in the crystal's magnetic order, and no other was tried at the face.", "The band edges are the crystal's own, and leave out the face's states in the gap.", "The moments are sizes, for each element's outermost atoms, however deep those lie. Each is within a sphere whose radius is about 0.4 of its atom's shortest bond, so a change in that bond at the face changes the value by that alone.", "The cut isn't flat, but goes round some atoms.", "The slab's atoms weren't shaken in DFT, so any distortion that orders the orbitals at the face may have been missed. In our tests with a U on six faces whose ions have a choice of orbitals, shaking lowered two surface energies, by 12 and 23%.", "The slab is bare and stoichiometric. A learned potential (PET-OMat) chose its cut and starting positions, from which r²SCAN relaxed it, with its middle held. A reconstruction may have been missed.", "The remaining notes are on the crystal's structure and ground state.", "r²SCAN can choose the wrong magnetic order, or give one to a crystal that really has none."], "caution": "The crystal's structure or ground state is in some doubt; see the notes after the results.", "values": {"surface_energy_J_per_m2": 1.18, "ionisation_energy_eV": 5.35, "electron_affinity_eV": 4.29, "gap_at_face_eV": 0.43, "filled_surface_states_above_valence_top_eV": 0.33, "empty_surface_states_below_conduction_bottom_eV": 0.3, "tensile_surface_stress_averaged_over_directions_N_per_m": 0.7, "outer_atoms_move_out_from_slab_middle_A": {"O": -0.11}, "moment_within_spheres_of_topmost_atoms_μB": {"Cu": 0.61}, "their_moment_within_spheres_in_the_crystal_μB": {"Cu": 0.65}}, "structure": {"cell": {"a": 10.577, "b": 3.296, "c": 12.3}, "sites": [["Cu", "4a", 0.0095, 0.1627, 0], ["Cu", "4a", 0.24, 0.3471, 0.1062], ["In", "4a", 0.0384, 0.291, 0.7181], ["In", "4a", 0.2116, 0.2888, 0.3885], ["O", "4a", 0.071, 0.2112, 0.1503], ["O", "4a", 0.0775, 0.7758, 0.3594], ["O", "4a", 0.1244, 0.1897, 0.5528], ["O", "4a", 0.1724, 0.7915, 0.7467], ["O", "4a", 0.1787, 0.2955, 0.9557]], "relaxed_in": "r²SCAN", "starting_structure": "a measured one from the Crystallography Open Database", "slab": {"atoms": 216, "thickness_A": 18.9, "surface_cell": {"a": 11.08, "b": 12.3, "gamma": 90.0}}}, "ground_state": {"method": "r²SCAN", "program": "dft", "energy_above_hull_meV_per_atom": 25, "magnetic_order": "antiferromagnetic"}, "notes_on_the_results": {"notes": ["A calculation of the band edges in HSE06 failed.", "The cut breaks 11.7 In–O (2.16 to 2.20 Å) and 1.5 Cu–O (1.94 Å) bonds per nm², besides 4.4 Cu–O (2.64 to 2.68 Å) contacts, for the two new faces together.", "The remaining notes are on the crystal's structure and ground state.", "Without a U, the gap in r²SCAN of a compound with moments on an open d shell can be several times too narrow."]}, "run_times": {"this_property": ["The learned potential PET-OMat, first guess at the structure, which DFT may not use (36 atoms): 10 s on 4 vCPUs (AMD EPYC).", "The learned potential PET-OMat, screening and relaxations of candidate slabs, 4 runs: from 1.7 min (at most 96 atoms, 1 face) to 8.2 min (at most 191 atoms, 8 faces) on 16 vCPUs, summing to 16 min.", "r²SCAN relaxation in a fixed cell, 6 runs (spin-polarised, cell with vacuum): from 32 s (36 atoms, 10 k-points, 4 steps) to 11 min (216 atoms, 4 k-points, 8 steps) on 16 vCPUs (AMD EPYC), summing to 23 min.", "r²SCAN single point, 14 runs (spin-polarised): from 24 s (36 atoms, 10 k-points, cell with vacuum) to 14 min (216 atoms, 9 k-points, cell with vacuum) on 16 vCPUs (AMD EPYC), summing to 34 min.", "r²SCAN single point with band energies, 4 runs (spin-polarised): from 22 s (36 atoms, 24 k-points, bands at 1 k-point) to 26 min (216 atoms, 9 k-points, bands at 14 k-points, cell with vacuum) on 16 vCPUs (AMD EPYC), summing to 35 min.", "HSE06 single point with band energies (36 atoms, 24 k-points, bands at 2 k-points, spin-polarised): 81 s on 32 vCPUs (AMD EPYC).", "HSE06 single point, out of memory (144 atoms, 4 k-points, spin-polarised, cell with vacuum): 78 s on 16 vCPUs (AMD EPYC).", "HSE06 single point, 2 runs (36 atoms, 10 k-points, spin-polarised, cell with vacuum): 28 to 35 min each on 16 vCPUs (AMD EPYC).", "Together these used 47 vCPU-hours.", "These runs were for 3 cuts of its faces together."]}}